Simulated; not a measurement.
{"formula": "DyBe13", "space_group": "Fm-3c", "property": "optical response and colour of a metal", "method": {"name": "r²SCAN", "program": "our DFT code", "known_error": "In our tests on 21 metals, its reflectance near 633 nm missed the measured one by 4 percentage points in the median, but by 19 to 28 in copper, TiN and AuAl₂, and in an earlier test by 38 in VN."}, "notes": ["The spectrum is that of independent particles, without local fields or spin–orbit coupling. The free electrons' damping isn't calculated, but taken as 0.1 eV. The transitions between bands are smeared by 0.1 eV, and their lifetimes, which would smooth peaks and dips, are left out.", "A reflectance is a flat surface's at normal incidence, and the colour is that of its mirror reflection in daylight. They and ε are means over polarisations. The film is free-standing and has that mean ε, and the sunlight is AM1.5G. The sphere is far smaller than the wavelength, and a value for a range is a mean over photon energy.", "The 4f electrons of Dy are held in the core, so every transition from or to them is missing.", "The lowest plasmon is taken as the first energy at which ε₁ rises through zero with an ε₂ under 2, or under 5 if that zero is sharp. The strongest peak of energy loss can lie far higher. Over 8 eV ε₁ often grazes zero, so the plasmon can be many eV wide, and another zero could have counted. Its energy hasn't been tested against measurement.", "The remaining notes are on the crystal's structure and ground state.", "Dy is calculated as trivalent, with its 4f electrons held in the core, so their moment and levels are left out. Its PAW file is pslibrary's, regenerated with an added f projector that was set by agreement with VASP."], "values": {"unscreened_plasma_energy_of_free_electrons_eV": 4.23, "lowest_plasmon_eV": 17.68, "interband_onset_eV": null, "reflectance_percent": {"450 nm": 43, "550 nm": 48, "633 nm": 48, "650 nm": 48}, "permittivity_at_633_nm": {"ε1": 3.5, "ε2": 17}, "interband_ε2": {"0.5 eV": 56, "0.75 eV": 19, "1 eV": 14, "1.25 eV": 14, "1.5 eV": 13, "2 eV": 17, "3 eV": 13, "5 eV": 12}, "colour_CIELAB": {"L*": 74, "a*": -1, "b*": 4, "C*": 4}, "sunlight_absorbed_by_an_opaque_piece_percent": 46, "daylight_through_a_10_nm_film_percent": 28, "absorption_of_a_small_sphere_in_water_um2_per_um3": {"400 to 700 nm": 15, "700 to 1350 nm": 8.3}, "mean_interband_ε2_from_800_to_2500_nm": 19}, "structure": {"cell": {"a": 10.178}, "sites": [["Dy", "8a", 0.25, 0.25, 0.25], ["Be", "8b", 0, 0, 0], ["Be", "96i", 0, 0.114, 0.1765]], "relaxed_in": "r²SCAN", "starting_structure": "a calculated one from the Materials Project"}, "ground_state": {"method": "r²SCAN", "program": "our DFT code", "energy_above_hull_meV_per_atom": 0, "magnetic_order_without_4f_moments": "none"}, "notes_on_the_results": {"notes": ["The mean ε₁ first rises through zero at 1.45 eV, but with an ε₂ of 14 that is too damped to count as a plasmon. The lowest zero that is sharp, or has little loss, is the plasmon at 17.68 eV.", "Up to 8 eV, the mean ε₂ of the transitions between bands has local peaks of 17 at 2.0 eV and 16 at 4.5 eV. It is already over 1 at 0.3 eV, the lowest energy that is looked at, so no onset is given. A clear window, in which it stays under 1 just above the plasmon, is looked for only where the plasmon lies under 5 eV.", "The absorption of a small sphere of it in water has no strong, clear peak between 0.5 and 5 eV, but rises to 46 μm² per μm³ by 5 eV. The sphere's plasmon needs ε₁ near −3.5 and a small ε₂."]}, "run_times": {"this_property": ["Our DFT code, r²SCAN single point with independent-particle optics (28 atoms, 6×6×6 k-mesh, 101 empty bands): 6.8 min on 4 vCPUs (AMD EPYC)."]}}